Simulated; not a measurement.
{"formula": "CoCl2", "space_group": "R-3m", "property": "the gap and the moments in a hybrid functional", "method": {"name": "a hybrid functional, starting from the crystal as relaxed in r²SCAN+U+rVV10 (U = 2.3 eV on Co)", "program": "dft", "settings": {"hybrid": "B3LYP"}, "run_in": "B3LYP", "as_run": ["The DFT code calculated the crystal as relaxed in r²SCAN+U+rVV10, with no atom moved and in its magnetic order, in B3LYP, which has 20% exact exchange at every range, with parameters fitted to molecules."], "in_general": "Bands and any moments are made self-consistent in the hybrid from the ground state's magnetic order, with atoms held and without spin–orbit coupling. The less a crystal screens, the more exact exchange it needs. In our tests against 125 nonmagnetic solids' measured gaps, HSE06 was mostly nearer where PBE0 gave under 5 eV, which averaged 0.5 too wide. PBE0 was nearer above. Beyond 6.5 eV both fell short. The DFT code gives the levels and the moments, and our own scripts find the band edges among them."}, "values": {"band_gap_by_B3LYP_in_eV": 4.0}, "structure": {"cell": {"a": 3.555, "c": 17.177}, "sites": [["Co", "3a", 0, 0, 0], ["Cl", "6c", 0, 0, 0.2559]], "relaxed_in": "r²SCAN+U+rVV10 (U = 2.3 eV on Co)", "starting_structure": "a measured one from the Crystallography Open Database"}, "notes_on_the_results": {"notes": ["The DFT code calculated the crystal as relaxed in r²SCAN+U+rVV10, with no atom moved and in its magnetic order, in B3LYP, which has 20% exact exchange at every range, with parameters fitted to molecules.", "Band gap (B3LYP): 4.00 eV, indirect. The least direct gap is 4.04 eV. That is in the zone of the magnetic cell, which is twice as large as the crystal's primitive cell and folds its bands. r²SCAN+U+rVV10's own gap is 3.16 eV, and its least direct gap is 3.21 eV.", "Moments in B3LYP: Co 2.64 (2.67 before) μB, with a net moment of 0.00 μB per formula unit."]}, "run_times": {"this_calculation": ["B3LYP single point with band energies (6 atoms, 49 k-points, bands at 4 k-points, spin-polarised): 39 s on 16 vCPUs (Intel Xeon)."]}}